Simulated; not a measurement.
{"formula": "ScRuSn", "space_group": "Cmcm", "property": "electric field gradients and quadrupole couplings", "method": {"name": "r²SCAN", "program": "dft", "known_error": "In our tests on 74 crystals, 83 quadrupole couplings of various elements lay typically 10% from the measured ones, and within 25% four times in five, though small ones can be far off."}, "notes": ["The gradients are for atoms at rest. Vzz is the tensor's principal value of largest size. A coupling is the size of eQVzz/h, for the isotope's tabulated quadrupole moment Q (Stone, IAEA, INDC(NDS)-0833, 2021).", "Spin–orbit coupling is left out, which can move the gradients at and beside Sn. In our tests it moved some heavy elements' by next to nothing, and Bi's in Bi₂Se₃ by over half."], "caution": "Some of these results are doubtful; see the notes after them.", "structure": {"cell": {"a": 4.359, "b": 11.959, "c": 4.411}, "sites": [["Sc", "4c", 0, 0.1099, 0.25], ["Ru", "4c", 0, 0.7547, 0.25], ["Sn", "4c", 0, 0.3851, 0.25]], "relaxed_in": "r²SCAN", "starting_structure": "a calculated one from the Alexandria database"}, "values": {"sites": {"Sc": {"Vzz_1e21_V_per_m2": 1.07, "asymmetry": 0.47, "Vzz_axis": "along b", "isotope": "45Sc", "quadrupole_coupling_size_MHz": 5.71, "highest_NQR_line_MHz": 1.2}, "Ru": {"Vzz_1e21_V_per_m2": 2.37, "asymmetry": 0.23, "isotope": "101Ru", "quadrupole_coupling_size_MHz": 26.4, "highest_NQR_line_MHz": 7.84}, "Sn": {"Vzz_1e21_V_per_m2": -7.73, "asymmetry": 0.32}}}, "ground_state": {"method": "r²SCAN", "program": "dft", "energy_above_hull_meV_per_atom": 92, "magnetic_order": "none"}, "notes_on_the_results": {"notes": ["At Ru and Sn, a coarser mesh of k-points may change the gradient by up to a quarter, or by 0.04 × 10²¹ V/m² where it is small.", "The remaining notes are on the crystal's structure and ground state.", "The crystal lies 92 meV per atom above another structure of this formula, one from OQMD in space group I4/mmm."]}, "run_times": {"this_property": ["r²SCAN single point with electric field gradients (6 atoms, 3,528 k-points): 15 s on 16 vCPUs (AMD EPYC).", "r²SCAN single point with electric field gradients (6 atoms, 1,600 k-points): 48 s on 4 vCPUs (Intel Xeon).", "Together these used 7.2 vCPU-minutes."]}}